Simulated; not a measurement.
{"formula": "CuV4Se8", "space_group": "F-43m", "property": "orbital make-up of the electronic states", "method": {"name": "r²SCAN, with Löwdin's projections of the states", "program": "our DFT code", "known_error": "In our tests on 61 crystals, our DFT code and VASP agreed within 0.05 eV on a centre and 1 point on a share nine times in ten, but another choice of orbitals often changes a share by 10 to 60% of itself, and typically moves a centre by 0.1 eV, or by 0.3 for an early metal's d and 0.7 for a metal's p."}, "notes": ["Our DFT code projects the states on free atoms' orbitals, made orthogonal by Löwdin's method, and our own script averages over energy, so counts and shares are approximate.", "A shell's centre is the mean energy of the middle 80% of its filled states, over all its element's atoms, and its marks are the means around their 10% and 90% points. Its count includes its share of the bonds, so a formally empty shell has one too.", "Energies are from the Fermi level, and states are counted down to −12 eV, or −17 for V 3d and Se 4p. A shell may have gaps between its marks, so its centre is a mean and needn't be a level. Weight in a distant band can pull a mark far out, and the centre too.", "Densities of states are of both spins, and are converged to about 5%, except beside narrow peaks and in dips. Those at the Fermi level are averaged over about 0.1 eV, so beside a steep edge they take in its tail.", "The rest of the states lies in shells that aren't named, such as most elements' outer s, or in no orbital, as between the atoms. Most metals' empty p shells aren't projected on, so their neighbours' counts and shares take in part of that weight.", "These states are calculated without spin–orbit coupling, which would split Se 4p.", "The remaining notes are on the crystal's structure and ground state.", "Without a U, r²SCAN can turn an insulating sulfide or selenide with moments into a metal, as r²SCAN did GaV₄S₈ in our tests, though most such metals had no gap in HSE06 either.", "r²SCAN can give a metal moments that are too large, or that the real one lacks, and can choose the wrong order."], "values": {"filled_shells": {"Cu 3d": {"electrons_per_atom": 9.6, "centre_eV": -2.2, "lower_mark_eV": -3.5, "upper_mark_eV": -0.8}, "V 3d": {"electrons_per_atom": 3.7, "centre_eV": -1.98, "lower_mark_eV": -5.0, "upper_mark_eV": -0.4}, "Se 4p": {"electrons_per_atom": 4.5, "centre_eV": -3.0, "lower_mark_eV": -4.9, "upper_mark_eV": -1.0}}, "states_at_the_fermi_level_per_eV_per_atom": 0.57, "mean_states_per_eV_per_atom_in_ranges_from_the_fermi_level": {"−1.5 to 0 eV": 0.82, "−0.3 to 0 eV": 0.71, "0 to 0.3 eV": 0.24, "0 to 1.5 eV": 0.5}, "shares_at_the_fermi_level_percent": {"Se 4p": 43, "V 3d": 41, "Cu 3d": 12, "the rest": 4}, "states_at_the_fermi_level_per_eV_per_atom_of_its_element": {"Cu 3d": 0.89, "V 3d": 0.76, "Se 4p": 0.4}}, "structure": {"cell": {"a": 10.181}, "sites": [["Cu", "4a", 0, 0, 0], ["V", "16e", 0.3892, 0.3892, 0.3892], ["Se", "16e", 0.1342, 0.1342, 0.1342], ["Se", "16e", 0.6285, 0.6285, 0.6285]], "relaxed_in": "r²SCAN", "starting_structure": "a calculated one from the Alexandria database"}, "ground_state": {"method": "r²SCAN", "program": "our DFT code", "energy_above_hull_meV_per_atom": 9, "magnetic_order": "ferromagnetic"}, "notes_on_the_results": {"notes": ["Within 1.5 eV of the Fermi level the density of states, per eV and atom and averaged over about 0.1 eV, is highest (1.22) at −1.40 eV. Within 1.5 eV of the Fermi level it is lowest (0.042) at +0.40 eV."]}, "run_times": {"this_property": ["Our DFT code, r²SCAN single point with density of states (13 atoms, 6×6×6 k-mesh, 11×11×11 k-mesh for the density of states, spin-polarised): 57 s on 16 vCPUs (AMD EPYC)."]}}